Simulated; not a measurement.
{"material": "ZrO2 with Tm on 12.5% of the cation sites and compensating vacancies on 3.12% of the O sites, stress-free", "wanted": "its permittivity, stiffness and piezoelectric constants", "series": ["ZrO2 with 4 X on cation sites and 2 anion vacancies, in a cell of 32 formula units, stress-free: the element X changes", "Fluorite oxides with 4 Tm on cation sites and 2 anion vacancies, in a cell of 32 formula units, stress-free: the host changes", "ZrO2 with 2n Tm on cation sites and n anion vacancies, in a cell of 32 formula units, stress-free: the number n changes"], "method": "Plane-wave PAW DFT in our DFT code, at 0 K, in a neutral periodic cell of 32 formula units, Zr28Tm4O62, with a smooth cutoff centred at 570 eV (510 in HSE06). Structures were searched with the learned potential PET-MAD, and relaxed on the forces of r²SCAN+rVV10. The cations are in one fixed quasi-random arrangement. Vacancies and guest anions are on the lowest sites that a search of each stress-free phase found. The search for the tetragonal phase leans against forms in which Hf and Zr lose their eighth bond, so such a form can lie lower. The cell's edges are relaxed and its angles held, but for the monoclinic one. The 4f shell of Tm is held in the core. Values in r²SCAN, PBEsol, LDA and HSE06 are each relaxed again in that functional, on its own lattice. Gaps are between the last filled and the first empty level on four k-points that include Γ, after a search for lower electronic states. Optical permittivities and Born charges are by perturbation theory, on k-points that our DFT code refines. The ions' harmonic response, the stiffness and the Berry phases are by finite differences on the k-point (¼, ¼, ¼), and in HSE06 on those four points.", "definitions": "Permittivities are relative and at fixed strain, stiffnesses are at fixed field, and piezoelectric constants are the proper ones. All are those of one domain, with no part from moving walls, hopping defects or a change of phase. Axes 1, 2 and 3 are x, y and z, which lie along or near each cell's a, b and c. In the polar phase a is the long axis, and c points along the polarisation as counted from the fluorite structure. The tetragonal phase has a cell like the fluorite's, and its fourfold axis is that of its largest shift, which is usually a. d33f is along c, with the plane across it clamped. A mean is a third of the trace. The effective polar frequency is that at which one vibration with all the Born charges' strength would give the ions' part of the permittivity. The shifts are means along axis 3, for a field or a strain along it, and linearity is tested only there. Coordinations are Hoppe's effective ones.", "known_errors": ["Mean errors of r²SCAN+rVV10 against measurements at room temperature, with marks that were set beforehand: monoclinic and polar fluorites' static permittivity, 17% on 4 values (mark 25%); bulk yttria-stabilised zirconia's static permittivity, 21% on 4 values (mark 20%) and 44% on 1 change with doping, which misses; doped tetragonal and cubic films' static permittivity, 41% on 6 values (mark 25%), which misses; yttria-stabilised zirconia's optical permittivity, 9% on 1 value (mark 10%).", "For HfO2 and its alloys alone, the sizes were off by these amounts: static permittivity −31 to +145% (8 values).", "For ZrO2 and its alloys alone, the sizes were off by these amounts: static permittivity −11 to +27% (6 values); optical permittivity +9% (1 value).", "Laboratories differ by up to about half on these permittivities. Stiffnesses, piezoelectric constants, strained films and uncompensated vacancies weren't checked against measurements.", "Against denser k-meshes, in one or two doped cells, the semilocal permittivities, stiffnesses and e33 moved by 0.2% at most, and the shears' e by under 2%, but the one k-point splits tetragonal HfO2's two equal principal values by up to 6%.", "In 16 polar cells VASP, along our DFT code's patterns of shifts, differed on average by 2.9% in the ions' part of ε33, 3.7% in e33 and 0.6% in C33.", "In 3 doped hafnias, the standard deviation between two or three quasi-random arrangements was 0 to 2% in the monoclinic phase's mean static permittivity, 1 to 5% in the polar one's, 18 to 39% in the tetragonal one's and 7 to 43% in e33.", "In 5 doped zirconias, the standard deviation between two or three quasi-random arrangements was 0 to 1% in the monoclinic phase's mean static permittivity, 1 to 10% in the polar one's, 2 to 7% in the tetragonal one's and 3 to 32% in e33."], "doubts": ["Some of these results are doubtful; see the notes after them."], "phases": {"polar orthorhombic (Pca2₁)": {"mean_static_permittivity": {"r²SCAN+rVV10": 30.3, "r²SCAN": 32.7, "PBEsol": 30.8, "LDA": 29.9, "HSE06": 30.6}, "static_permittivity_11_22_33": {"r²SCAN+rVV10": [24.9, 27.4, 38.7], "r²SCAN": [29.2, 28.6, 40.3], "PBEsol": [23.7, 28.8, 40.0], "LDA": [23.9, 27.3, 38.4], "HSE06": [25.3, 27.7, 38.7]}, "mean_optical_permittivity": {"r²SCAN+rVV10": 4.89, "r²SCAN": 4.87, "PBEsol": 5.32, "LDA": 5.32, "HSE06": 4.54}, "e33_C_per_m2": {"r²SCAN+rVV10": -0.48, "r²SCAN": -0.16, "PBEsol": -0.46, "LDA": -0.47, "HSE06": 0.18}, "e31_C_per_m2": {"r²SCAN+rVV10": 0.1, "r²SCAN": -0.07, "PBEsol": 0.36, "LDA": 0.79, "HSE06": 0.08}, "e32_C_per_m2": {"r²SCAN+rVV10": -0.98, "r²SCAN": -0.77, "PBEsol": -1.13, "LDA": -0.85, "HSE06": -0.53}, "e15_C_per_m2": {"r²SCAN+rVV10": 0.15, "r²SCAN": 0.25, "PBEsol": -0.01, "LDA": 0.11, "HSE06": 0.34}, "e24_C_per_m2": {"r²SCAN+rVV10": 0.89, "r²SCAN": 0.91, "PBEsol": 1.05, "LDA": 0.91, "HSE06": 0.94}, "d33_pm_per_V": {"r²SCAN+rVV10": -0.8, "r²SCAN": 0.3, "PBEsol": -0.9, "LDA": -1.3, "HSE06": 1.1}, "d31_pm_per_V": {"r²SCAN+rVV10": 1.8, "r²SCAN": 0.7, "PBEsol": 2.5, "LDA": 4.0, "HSE06": 1.1}, "d32_pm_per_V": {"r²SCAN+rVV10": -2.9, "r²SCAN": -1.9, "PBEsol": -4.0, "LDA": -3.3, "HSE06": -1.7}, "d15_pm_per_V": {"r²SCAN+rVV10": 2.3, "r²SCAN": 5.3, "PBEsol": -1.4, "LDA": 1.5, "HSE06": 7.0}, "d24_pm_per_V": {"r²SCAN+rVV10": 15.0, "r²SCAN": 20.3, "PBEsol": 24.5, "LDA": 15.6, "HSE06": 16.7}, "d33f_pm_per_V": {"r²SCAN+rVV10": -1.26, "r²SCAN": -0.28, "PBEsol": -1.55, "LDA": -1.23, "HSE06": 0.66}, "C11_C22_C33_GPa": {"r²SCAN+rVV10": [344, 389, 383], "r²SCAN": [331, 382, 378], "PBEsol": [320, 371, 362], "LDA": [354, 402, 389], "HSE06": [323, 391, 383]}, "C23_C13_C12_GPa": {"r²SCAN+rVV10": [135, 110, 140], "r²SCAN": [130, 102, 129], "PBEsol": [131, 104, 137], "LDA": [145, 122, 153], "HSE06": [128, 93, 122]}, "C44_C55_C66_GPa": {"r²SCAN+rVV10": [60, 66, 88], "r²SCAN": [48, 62, 77], "PBEsol": [46, 59, 89], "LDA": [59, 69, 90], "HSE06": [59, 59, 84]}, "Hill_bulk_and_shear_moduli_GPa": {"r²SCAN+rVV10": [209, 87], "r²SCAN": [201, 79], "PBEsol": [198, 78], "LDA": [220, 88], "HSE06": [196, 85]}, "gap_eV": {"r²SCAN+rVV10": 4.04, "r²SCAN": 4.05, "PBEsol": 3.61, "LDA": 3.59, "HSE06": 5.19}, "lattice_constants_A": {"r²SCAN+rVV10": [5.253, 5.106, 5.129], "r²SCAN": [5.269, 5.116, 5.142], "PBEsol": [5.246, 5.092, 5.118], "LDA": [5.191, 5.059, 5.077], "HSE06": [5.255, 5.103, 5.13]}, "what_explains_them_in_r²SCAN+rVV10": {"volume_per_cation_site_A3": 34.39, "density_g_per_cm3": 6.371, "by_element": {"Tm": {"coordination": 6.7, "bond_A": 2.262, "bader_charge_e": 2.21, "mean_born_charge_e": 3.91, "shift_against_O_pm_per_MV_per_cm": 1.76, "shift_against_O_pm_per_percent_of_strain": -0.7}, "Zr": {"coordination": 6.5, "bond_A": 2.139, "bader_charge_e": 2.68, "mean_born_charge_e": 5.33, "shift_against_O_pm_per_MV_per_cm": 1.52, "shift_against_O_pm_per_percent_of_strain": -0.5}, "O": {"coordination": 3.4, "bond_A": 2.151, "bader_charge_e": -1.35, "mean_born_charge_e": -2.66}}, "largest_shear_stress_that_the_held_shape_leaves_GPa": 0.5, "anions'_mean_polar_shift_A": 0.221, "vacancies'_and_guest_anions'_sites": [{"what": "anion vacancy", "bonded_sites": ["Zr", "Zr", "Zr"], "nearest_dopant_A": 3.5, "nearest_vacancy_A": 3.0}, {"what": "anion vacancy", "bonded_sites": ["Tm", "Zr", "Zr"], "nearest_dopant_A": 2.0, "nearest_vacancy_A": 3.0}], "effective_polar_frequency_per_cm": 261, "ions'_part_of_the_permittivity_33": {"linear": 33.8, "between fields of ±1 MV/cm": 34.1}, "with_the_ions_clamped": {"e33_C_per_m2": 0.51, "C33_GPa": 422}, "ions'_part_of_e33_C_per_m2": {"linear": -1.0, "between strains of ±0.5%": -1.0}}}, "tetragonal (P4₂/nmc)": {"mean_static_permittivity": {"r²SCAN+rVV10": 33.1, "r²SCAN": 35.0, "PBEsol": 35.7, "LDA": 32.8, "HSE06": 34.1}, "static_permittivity's_principal_values": {"r²SCAN+rVV10": [24.5, 36.5, 38.2], "r²SCAN": [24.5, 39.8, 40.6], "PBEsol": [27.1, 38.5, 41.4], "LDA": [27.2, 34.0, 37.3], "HSE06": [25.3, 36.8, 40.3]}, "mean_optical_permittivity": {"r²SCAN+rVV10": 4.96, "r²SCAN": 4.93, "PBEsol": 5.41, "LDA": 5.43, "HSE06": 4.6}, "Hill_bulk_and_shear_moduli_GPa": {"r²SCAN+rVV10": [190, 76]}, "gap_eV": {"r²SCAN+rVV10": 4.44, "r²SCAN": 4.46, "PBEsol": 3.9, "LDA": 3.85, "HSE06": 5.62}, "lattice_constants_A": {"r²SCAN+rVV10": [5.113, 5.119, 5.155], "r²SCAN": [5.126, 5.131, 5.177], "PBEsol": [5.1, 5.107, 5.136], "LDA": [5.057, 5.066, 5.079], "HSE06": [5.112, 5.118, 5.155]}, "share_of_Hf_and_Zr_with_eight_bonds_of_those_that_vacancies_allow": {"r²SCAN+rVV10": 0.9, "r²SCAN": 0.86, "PBEsol": 0.9, "LDA": 0.95, "HSE06": 0.86}, "what_explains_them_in_r²SCAN+rVV10": {"volume_per_cation_site_A3": 33.73, "density_g_per_cm3": 6.495, "by_element": {"Tm": {"coordination": 7.8, "bond_A": 2.31, "bader_charge_e": 2.23, "mean_born_charge_e": 3.96, "shift_against_O_pm_per_MV_per_cm": 0.57}, "Zr": {"coordination": 6.8, "bond_A": 2.157, "bader_charge_e": 2.69, "mean_born_charge_e": 5.39, "shift_against_O_pm_per_MV_per_cm": 0.78}, "O": {"coordination": 3.5, "bond_A": 2.173, "bader_charge_e": -1.36, "mean_born_charge_e": -2.69}}, "largest_shear_stress_that_the_held_shape_leaves_GPa": 0.5, "anions'_mean_tetragonal_shift_along_a_b_c_A": [0.04, 0.06, 0.17], "vacancies'_and_guest_anions'_sites": [{"what": "anion vacancy", "bonded_sites": ["Zr", "Zr", "Zr", "Zr"], "nearest_dopant_A": 4.2, "nearest_vacancy_A": 5.7}, {"what": "anion vacancy", "bonded_sites": ["Zr", "Zr", "Zr", "Zr"], "nearest_dopant_A": 4.0, "nearest_vacancy_A": 5.7}], "effective_polar_frequency_per_cm": 250, "ions'_part_of_the_permittivity_33": {"linear": 19.8, "between fields of ±1 MV/cm": 19.9}}}, "monoclinic (P2₁/c)": {"mean_static_permittivity": {"r²SCAN+rVV10": 18.6, "r²SCAN": 19.0, "PBEsol": 19.4, "LDA": 18.3, "HSE06": 18.4}, "static_permittivity's_principal_values": {"r²SCAN+rVV10": [16.2, 18.8, 20.7], "r²SCAN": [16.6, 19.4, 21.1], "PBEsol": [17.0, 19.8, 21.6], "LDA": [16.0, 18.6, 20.3], "HSE06": [16.2, 18.7, 20.3]}, "mean_optical_permittivity": {"r²SCAN+rVV10": 4.68, "r²SCAN": 4.65, "PBEsol": 5.08, "LDA": 5.07, "HSE06": 4.34}, "Hill_bulk_and_shear_moduli_GPa": {"r²SCAN+rVV10": [197, 85]}, "gap_eV": {"r²SCAN+rVV10": 4.09, "r²SCAN": 4.15, "PBEsol": 3.66, "LDA": 3.6, "HSE06": 5.32}, "lattice_constants_A": {"r²SCAN+rVV10": [5.356, 5.198, 5.211], "r²SCAN": [5.373, 5.212, 5.223], "PBEsol": [5.343, 5.19, 5.207], "LDA": [5.298, 5.15, 5.168], "HSE06": [5.359, 5.207, 5.207]}, "what_explains_them_in_r²SCAN+rVV10": {"angles_deg": [90.0, 90.0, 99.1], "volume_per_cation_site_A3": 35.81, "density_g_per_cm3": 6.118, "by_element": {"Tm": {"coordination": 6.8, "bond_A": 2.256, "bader_charge_e": 2.21, "mean_born_charge_e": 3.87, "shift_against_O_pm_per_MV_per_cm": 0.53}, "Zr": {"coordination": 6.4, "bond_A": 2.132, "bader_charge_e": 2.67, "mean_born_charge_e": 5.21, "shift_against_O_pm_per_MV_per_cm": 0.57}, "O": {"coordination": 3.4, "bond_A": 2.145, "bader_charge_e": -1.35, "mean_born_charge_e": -2.6}}, "largest_shear_stress_that_the_held_shape_leaves_GPa": 0.7, "vacancies'_and_guest_anions'_sites": [{"what": "anion vacancy", "bonded_sites": ["Zr", "Zr", "Zr"], "nearest_dopant_A": 3.6, "nearest_vacancy_A": 9.6}, {"what": "anion vacancy", "bonded_sites": ["Zr", "Zr", "Zr"], "nearest_dopant_A": 4.6, "nearest_vacancy_A": 9.6}], "effective_polar_frequency_per_cm": 343, "ions'_part_of_the_permittivity_33": {"linear": 14.3, "between fields of ±1 MV/cm": 14.3}}}}, "changes": {"from": "ZrO2, stress-free", "the polar phase's mean static permittivity": {"r²SCAN+rVV10": 5.3, "r²SCAN": 6.9, "PBEsol": 4.4, "LDA": 5.4, "HSE06": 5.8, "methods_agree_on_the_sign": "yes"}, "the polar phase's e33, in C/m²": {"r²SCAN+rVV10": 1.18, "r²SCAN": 1.32, "PBEsol": 1.1, "LDA": 1.31, "HSE06": 1.59, "methods_agree_on_the_sign": "yes"}, "the polar phase's d33 with its plane clamped, in pm/V": {"r²SCAN+rVV10": 3.17, "r²SCAN": 3.62, "PBEsol": 2.74, "LDA": 3.53, "HSE06": 4.22, "methods_agree_on_the_sign": "yes"}, "the tetragonal phase's mean static permittivity": {"r²SCAN+rVV10": -15.6, "r²SCAN": -21.8, "PBEsol": -15.8, "LDA": -7.4, "HSE06": -18.2, "methods_agree_on_the_sign": "yes"}, "the monoclinic phase's mean static permittivity": {"r²SCAN+rVV10": -1.2, "r²SCAN": -1.1, "PBEsol": -1.2, "LDA": -1.2, "HSE06": -0.8, "methods_agree_on_the_sign": "yes"}}, "r²SCAN+rVV10_structure_of_the_polar_phase": {"cell_A": [[10.506, 0.0, 0.0], [0.0, 10.211, 0.0], [0.0, 0.0, 10.258]], "fractional_positions": {"Tm": "0.9857 0.9950 0.9995; 0.7583 0.4881 0.7421; 0.4934 0.4873 0.4978; 0.5146 0.2625 0.2409", "Zr": "0.9823 0.9932 0.5053; 0.0142 0.7569 0.7516; 0.0105 0.7561 0.2478; 0.9828 0.4935 0.9968; 0.9881 0.4947 0.5016; 0.0152 0.2607 0.7537; 0.0195 0.2616 0.2542; 0.7664 0.9927 0.7555; 0.7619 0.9867 0.2523; 0.7352 0.7585 0.9997; 0.7342 0.7532 0.4992; 0.7679 0.4923 0.2482; 0.7380 0.2569 0.9969; 0.7528 0.2556 0.4863; 0.4865 0.9923 0.0036; 0.4932 0.9795 0.4996; 0.5177 0.7571 0.7546; 0.5108 0.7548 0.2428; 0.4858 0.4956 0.0000; 0.5035 0.2621 0.7629; 0.2630 0.9898 0.7536; 0.2412 0.9940 0.2380; 0.2348 0.7547 0.9967; 0.2348 0.7588 0.4992; 0.2655 0.4952 0.7501; 0.2662 0.4947 0.2530; 0.2369 0.2618 0.0089; 0.2392 0.2641 0.5079", "O": "0.8649 0.8548 0.8748; 0.8840 0.8561 0.6253; 0.8602 0.8631 0.3776; 0.8752 0.8574 0.1334; 0.9344 0.5924 0.8208; 0.8199 0.5874 0.5571; 0.9360 0.5919 0.3199; 0.8178 0.5925 0.0707; 0.8680 0.3532 0.8750; 0.8920 0.3518 0.6175; 0.8747 0.3625 0.3717; 0.8905 0.3571 0.1245; 0.9236 0.0993 0.8218; 0.8135 0.0912 0.5804; 0.9071 0.1120 0.3440; 0.8207 0.1039 0.0950; 0.6145 0.8968 0.8765; 0.6313 0.9043 0.6232; 0.6095 0.8741 0.3731; 0.6315 0.8953 0.1261; 0.6773 0.6632 0.8322; 0.5801 0.6580 0.5892; 0.6812 0.6533 0.3224; 0.5675 0.6606 0.0748; 0.6072 0.3903 0.8736; 0.6301 0.3396 0.6172; 0.6361 0.3864 0.3665; 0.6385 0.3945 0.1169; 0.6721 0.1544 0.8205; 0.6181 0.1221 0.3841; 0.5807 0.1508 0.0713; 0.3650 0.8600 0.8744; 0.3846 0.8577 0.6233; 0.3618 0.8950 0.3726; 0.3794 0.8618 0.1239; 0.4290 0.5955 0.8280; 0.3156 0.5995 0.5774; 0.4266 0.5999 0.3229; 0.3185 0.5980 0.0765; 0.3630 0.3598 0.8788; 0.3805 0.3601 0.6340; 0.3639 0.3531 0.3744; 0.3812 0.3710 0.1214; 0.4224 0.0964 0.8375; 0.3663 0.1138 0.5745; 0.3426 0.1125 0.1121; 0.1204 0.8909 0.8666; 0.1388 0.8976 0.6188; 0.1018 0.8961 0.3698; 0.1336 0.8835 0.1211; 0.1804 0.6569 0.8238; 0.0684 0.6638 0.5712; 0.1839 0.6650 0.3225; 0.0660 0.6578 0.0711; 0.1175 0.3905 0.8791; 0.1342 0.3966 0.6274; 0.1202 0.3937 0.3775; 0.1350 0.3938 0.1279; 0.1782 0.1517 0.8406; 0.0819 0.1514 0.5863; 0.1849 0.1518 0.3444; 0.0935 0.1462 0.1054"}}, "notes_on_the_results": {"doubts": ["In r²SCAN, LDA and HSE06 the polar cell lies 25 to 27% of the way from the pure phase to the tetragonal phase, so its piezoelectric constants can be far from an undistorted one's.", "The methods disagree widely on the polar phase's e33, in C/m²: from -0.48 to 0.18."]}, "run_times": ["one phase's search with PET-MAD, and its r²SCAN+rVV10 relaxations in our DFT code, 6 runs (94 atoms): 826 to 3,249 s each on 8 vCPUs (AMD EPYC, Intel Xeon).", "r²SCAN+rVV10 relaxations and responses to fields and strains, for 3 phases, in our DFT code (94 atoms): 3,143 s on 16 vCPUs (Intel Xeon).", "the phases relaxed again in r²SCAN, in our DFT code, with steps from PET-MAD (94 atoms): 174 s on 8 vCPUs (AMD EPYC).", "r²SCAN relaxations and responses to fields and strains, for 3 phases, in our DFT code (94 atoms): 2,621 s on 16 vCPUs (Intel Xeon).", "the phases relaxed again in PBEsol, in our DFT code, with steps from PET-MAD (94 atoms): 164 s on 8 vCPUs (AMD EPYC).", "PBEsol relaxations and responses to fields and strains, for 3 phases, in our DFT code (94 atoms): 3,046 s on 16 vCPUs (Intel Xeon).", "the phases relaxed again in LDA, in our DFT code, with steps from PET-MAD (94 atoms): 195 s on 8 vCPUs (Intel Xeon).", "LDA relaxations and responses to fields and strains, for 3 phases, in our DFT code (94 atoms): 1,670 s on 16 vCPUs (Intel Xeon).", "HSE06 relaxations and responses to fields and strains, for 3 phases, in our DFT code (94 atoms): 373 s on one H100."]}